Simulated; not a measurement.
{"formula": "TcOF2", "space_group": "Pnna", "property": "relaxed structure and formation energy", "method": {"name": "r²SCAN", "program": "dft", "known_error": "On oxides and halides in our tests, it missed measured formation enthalpies by 0.07 eV per atom and volumes by 1% on average. Its competing phases and elements may have used any of our builds. Put on one zero, their energies agreed within 0.13 meV per atom in nine of ten, but about one magnetic run in fifty ended in another state."}, "notes": ["A learned potential took the relaxation's first steps, and DFT finished it. No distortion of lower symmetry was looked for, except any that an order of spins or orbitals brings, so the crystal may be unstable against one.", "The hull is built from a list of measured and predicted phases of these elements, in the same method. Most of those were relaxed by a learned potential and then loosely by DFT, which in a few left the potential's cell as it was.", "In our tests the cohesive energies of 22 transition metals missed by 0.4 eV per atom on average, and a compound carries its elements' errors in proportion.", "The density takes Tc's mass number as 98.", "The formation energy is relative to hcp Tc, O₂ molecules and F₂ molecules.", "Technetium has no stable isotope, so this crystal is radioactive.", "r²SCAN can choose the wrong magnetic order, or give one to a crystal that really has none."], "caution": "Some of these results are doubtful; see the notes after them.", "structure": {"cell": {"a": 5.384, "b": 4.898, "c": 8.553}, "sites": [["Tc", "4c", 0.25, 0, 0.1053], ["O", "4d", 0.1375, 0.25, 0.25], ["F", "8e", 0.0696, 0.2053, 0.9222]], "relaxed_in": "r²SCAN", "before_relaxation": {"source": "a calculated one from the Alexandria database", "space_group": "Pnna", "cell": {"a": 5.425, "b": 5.078, "c": 8.661}, "sites": [["Tc", "4c", 0.25, 0, 0.1074], ["O", "4d", 0.157, 0.25, 0.25], ["F", "8e", 0.0737, 0.1996, 0.9232]]}}, "values": {"formation_energy_eV_per_atom": -2.056, "energy_above_hull_meV_per_atom": 76, "cohesive_energy_eV_per_atom": 4.77, "band_gap_eV": 1.23, "gap_is_direct": true, "least_direct_gap_eV": 1.23, "density_g_per_cm3": 4.47, "volume_Å3_per_atom": 14.1, "magnetic_order": "antiferromagnetic", "kind_of_order_is_decided_in_this_method": true, "net_moment_μB_per_formula_unit": 0.0, "dimensions_of_bonding": 3, "is_polar": false, "nearest_neighbours_Å": {"Tc–O": 1.84, "Tc–F": 2.01}, "neighbours": {"Tc": "2 O at 1.84 Å and 4 F (2 at 2.01 and 2 at 2.10 Å) [TcO₂F₄ octahedron, uneven bonds, angles 76 to 97°]", "O": "2 Tc at 1.84 Å (142° apart)", "F": "2 Tc at 2.01 and 2.10 Å (104° apart)"}, "shortest_distances_of_other_pairs_Å": {"Tc–Tc": 3.24}, "lowest_mixture_of_other_formulas": [{"formula": "TcF4", "space_group": "Fdd2", "share_of_atoms": 0.625, "formation_energy_eV_per_atom": -2.376, "structure_is_from": "our own calculations"}, {"formula": "TcO2", "space_group": "P2_1/c", "share_of_atoms": 0.375, "formation_energy_eV_per_atom": -1.667, "structure_is_from": "the Materials Project"}], "energy_above_that_mixture_meV_per_atom": 55}, "notes_on_the_results": {"notes": ["Through its 2 O and 4 F, Tc shares edges with 2 Tc, and corners with 2 Tc (Tc–O–Tc 142°).", "The crystal lies 76 meV per atom above another structure of this formula, one from our own calculations in space group Cc. That structure has a formation energy of −2.132 eV per atom and 13.0 Å³ per atom, and is listed with 8 atoms in its primitive cell. On its own mesh of k-points, that structure's gap is 1.0 eV in r²SCAN (a full calculation may find another magnetic order, and a gap that differs by about 1 eV).", "The band gap is direct, at the zone-boundary point k = (0.5, 0.5, 0.5). Here k is in the reciprocal axes of the conventional cell.", "Without a U, the gap in r²SCAN of a compound with moments on an open d shell can be several times too narrow."]}, "run_times": {"relaxation_and_ground_state": ["The learned potential PET-MAD, first guess at the structure, which DFT may not use (16 atoms): 13 s on 4 vCPUs (Intel Xeon).", "r²SCAN single point, 17 runs (16 atoms): from 11 s (90 k-points, light settings) to 55 s (90 k-points, spin-polarised, light settings) on 4 vCPUs (Intel Xeon), summing to 6.8 min.", "r²SCAN single point, 26 runs (spin-polarised): from 7 s (16 atoms, 90 k-points, light settings) to 53 s (32 atoms, 48 k-points, light settings) on 16 vCPUs, summing to 9.0 min.", "r²SCAN relaxation, 23 runs (spin-polarised): from 14 s (32 atoms, 45 k-points, 2 steps) to 2.4 min (32 atoms, 96 k-points, 8 steps) on 16 vCPUs (Intel Xeon), summing to 21 min.", "r²SCAN single point (16 atoms, 90 k-points, spin-polarised, light settings): 3.6 min on 16 vCPUs (Intel Xeon).", "r²SCAN single point with band energies, 3 runs (16 atoms, 180 k-points, spin-polarised): from 26 s (bands at 16 k-points) to 43 s (bands at 70 k-points) on 16 vCPUs (Intel Xeon), summing to 99 s.", "Together these used 10 vCPU-hours."]}}